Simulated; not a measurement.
{"formula": "KCd(CO3)F", "space_group": "P-6c2", "property": "phonon spectrum", "method": {"name": "harmonic phonons by finite displacements in r²SCAN", "program": "The DFT code for the forces and phonopy 4.13 for the interpolation, with our own scripts for the force constants and sums", "known_error": "In our tests of r²SCAN on insulators without moments, the highest optical frequency at Γ, without any longitudinal shift, was typically 1.3% from the measured one (91 crystals) and the entropy at 298 K 1.2% (62), with nine in ten within about 6 and 4%, but one soft polar mode was 30% too low."}, "notes": ["The force constants are from frozen waves at 4 distinct wavevectors, on a superlattice that is at least 10 Å across.", "The LO–TO splitting is from Born charges and ε∞ found by perturbation theory with r²SCAN.", "The optical frequencies at Γ are without the shift of the longitudinal modes.", "The sums over the modes are given whether or not the crystal survives to each temperature, and leave out anharmonicity and thermal expansion.", "An instability between the calculated wavevectors could be missed, as could a weak one to a uniform strain.", "The Debye temperature is that of a Debye spectrum with the same mean frequency, and can lie far from the usual one, which rests on the sound waves.", "The dispersion's lines are in the reciprocal axes of the conventional cell, and run from Γ up to the wave that doubles the primitive cell. A point with * is interpolated, which is least sure for the lowest branches, and can make a real mode imaginary. At ζ = 0 the longitudinal modes have their shift for that direction.", "The remaining notes are on the crystal's structure and ground state.", "The gap in r²SCAN is typically 20 to 30% too narrow, by our tests."], "caution": "The crystal's structure or ground state is in some doubt; see the notes after the results.", "values": {"has_imaginary_modes": false, "highest_frequency_cm-1": 1526, "optical_frequencies_at_gamma_cm-1": [62, 62, 85, 85, 99, 99, 106, 106, 122, 122, 128, 145, 160, 165, 165, 165, 177, 177, 215, 219, 219, 221, 221, 243, 268, 396, 433, 728, 728, 728, 728, 844, 851, 1085, 1086, 1438, 1438, 1442, 1442], "highest_longitudinal_frequency_at_gamma_cm-1": 1526, "frequencies_at_zone_boundary_cm-1": {"A": [38, 38, 38, 38, 91, 91, 96, 96, 96, 96, 113, 113, 113, 113, 156, 156, 172, 172, 172, 172, 209, 209, 220, 220, 220, 220, 258, 258, 443, 443, 728, 728, 728, 728, 850, 850, 1086, 1086, 1440, 1440, 1440, 1440], "L": [40, 40, 67, 67, 75, 75, 84, 84, 113, 113, 119, 119, 137, 137, 140, 140, 167, 167, 179, 179, 206, 206, 229, 229, 255, 255, 286, 286, 398, 398, 724, 724, 730, 730, 847, 847, 1084, 1084, 1451, 1451, 1494, 1494], "M": [43, 44, 53, 63, 64, 70, 83, 91, 109, 110, 111, 117, 129, 145, 151, 152, 163, 172, 176, 185, 190, 218, 225, 234, 247, 266, 285, 287, 396, 397, 724, 724, 729, 731, 844, 850, 1083, 1084, 1450, 1452, 1474, 1516]}, "dispersion_cm-1": {"(ζ, 0, 0)": {"ζ = 0": [0, 0, 0, 62, 62, 85, 85, 99, 99, 106, 121, 122, 128, 140, 145, 160, 165, 165, 165, 177, 177, 215, 219, 219, 221, 243, 268, 289, 396, 433, 728, 728, 728, 731, 844, 851, 1085, 1086, 1438, 1438, 1442, 1526], "ζ = 1/4*": [37, 40, 61, 64, 72, 75, 75, 99, 105, 107, 113, 124, 126, 151, 152, 156, 158, 162, 172, 181, 185, 204, 219, 226, 233, 256, 277, 294, 396, 412, 726, 726, 728, 731, 844, 850, 1084, 1085, 1445, 1446, 1460, 1521], "ζ = 1/2": [43, 44, 53, 63, 64, 70, 83, 91, 109, 110, 111, 117, 129, 145, 151, 152, 163, 172, 176, 185, 190, 218, 225, 234, 247, 266, 285, 287, 396, 397, 724, 724, 729, 731, 844, 850, 1083, 1084, 1450, 1452, 1474, 1516]}, "(ζ, ζ, 0)": {"ζ = 0": [0, 0, 0, 62, 62, 85, 85, 99, 99, 106, 121, 122, 128, 140, 145, 160, 165, 165, 165, 177, 177, 215, 219, 219, 221, 243, 268, 289, 396, 433, 728, 728, 728, 731, 844, 851, 1085, 1086, 1438, 1438, 1442, 1526], "ζ = 1/3*": [31, 32, 61, 61, 68, 75, 86, 92, 96, 119, 120, 126, 135, 135, 149, 154, 162, 167, 169, 182, 207, 209, 221, 242, 259, 261, 285, 288, 392, 397, 723, 725, 727, 730, 844, 850, 1083, 1084, 1460, 1468, 1476, 1491], "ζ = 1/2": [43, 44, 53, 63, 64, 70, 83, 91, 109, 110, 111, 117, 129, 145, 151, 152, 163, 172, 176, 185, 190, 218, 225, 234, 247, 266, 285, 287, 396, 397, 724, 724, 729, 731, 844, 850, 1083, 1084, 1450, 1452, 1474, 1516]}, "(0, 0, ζ)": {"ζ = 0": [0, 0, 0, 62, 62, 85, 85, 99, 99, 106, 106, 122, 122, 129, 145, 160, 165, 165, 177, 177, 215, 218, 219, 219, 221, 221, 243, 268, 433, 452, 728, 728, 728, 728, 849, 851, 1085, 1086, 1438, 1438, 1442, 1442], "ζ = 1/4*": [19, 19, 48, 54, 54, 89, 89, 100, 100, 107, 107, 119, 119, 125, 137, 167, 167, 167, 176, 176, 209, 216, 220, 220, 221, 221, 249, 265, 436, 449, 728, 728, 728, 728, 849, 851, 1085, 1086, 1438, 1438, 1441, 1441], "ζ = 1/2": [38, 38, 38, 38, 91, 91, 96, 96, 96, 96, 113, 113, 113, 113, 156, 156, 172, 172, 172, 172, 209, 209, 220, 220, 220, 220, 258, 258, 443, 443, 728, 728, 728, 728, 850, 850, 1086, 1086, 1440, 1440, 1440, 1440]}}, "density_of_states": {"bin_width_cm-1": 100, "percent_of_modes": [19, 30, 17, 3, 2, 0, 0, 10, 5, 0, 5, 0, 0, 0, 8, 1]}, "mean_frequency_cm-1": 419, "mean_frequency_by_element_cm-1": {"K": 121, "Cd": 127, "C": 1004, "O": 495, "F": 200}, "debye_temperature_of_the_mean_frequency_K": 804, "widest_gap_cm-1": 352, "branch_groups": [{"branches": 28, "range_cm-1": [0, 294], "kinetic_energy_percent": {"O": 38, "K": 21, "Cd": 21, "F": 15}}, {"branches": 2, "range_cm-1": [392, 452], "kinetic_energy_percent": {"F": 89}}, {"branches": 4, "range_cm-1": [723, 731], "kinetic_energy_percent": {"O": 94}}, {"branches": 2, "range_cm-1": [844, 851], "kinetic_energy_percent": {"C": 79, "O": 21}}, {"branches": 2, "range_cm-1": [1083, 1086], "kinetic_energy_percent": {"O": 100}}, {"branches": 4, "range_cm-1": [1438, 1526], "kinetic_energy_percent": {"C": 73, "O": 27}}], "zero_point_energy_meV_per_atom": 78.0, "vibrational_free_energy_meV_per_atom": {"50 K": 77, "100 K": 74, "200 K": 59, "298 K": 36, "600 K": -69, "1000 K": -260}, "vibrational_entropy_J_per_K_mol_atoms": {"50 K": 3.3, "100 K": 9.4, "200 K": 19.0, "298 K": 25.8, "600 K": 39.9, "1000 K": 51.5}, "isochoric_heat_capacity_J_per_K_mol_atoms": {"50 K": 6.0, "100 K": 11.5, "200 K": 16.0, "298 K": 18.2, "600 K": 21.8, "1000 K": 23.6}, "isochoric_specific_heat_at_298_K_J_per_g_K": 0.553, "mean_on_site_force_constant_N_per_m": {"K": 37, "Cd": 156, "C": 894, "O": 389, "F": 67}, "rms_displacement_along_one_axis_at_298_K_Å": {"K": 0.141, "Cd": 0.109, "C": 0.108, "O": 0.137, "F": 0.203}, "rms_displacement_along_one_axis_at_0_K_Å": {"K": 0.064, "Cd": 0.042, "C": 0.055, "O": 0.068, "F": 0.087}, "rms_displacement_by_axis_at_298_K_Å": {"K": {"c": 0.119, "perpendicular to c": 0.15}, "Cd": {"c": 0.089, "perpendicular to c": 0.118}, "C": {"c": 0.125, "perpendicular to c": 0.098}, "O": {"c": 0.173, "perpendicular to c": 0.114}, "F": {"c": 0.093, "perpendicular to c": 0.239}}}, "structure": {"cell": {"a": 5.124, "c": 8.9}, "sites": [["K", "2a", 0, 0, 0], ["Cd", "2d", "1/3", "2/3", 0.25], ["C", "2f", "2/3", "1/3", 0.25], ["O", "6k", 0.3858, 0.1308, 0.25], ["F", "2c", "1/3", "2/3", 0]], "relaxed_in": "r²SCAN", "starting_structure": "a measured one from the Crystallography Open Database"}, "measured": ["The measured highest infrared-active phonon that isn't an LO mode is 1432 cm⁻¹, the peak of a broad band, by infrared spectroscopy, on a powder in KBr (Zou et al., RSC Advances, 2015).", "A measured frequency includes anharmonicity, which a harmonic one leaves out, and a mode that the measurement doesn't see can lie higher."], "ground_state": {"method": "r²SCAN", "program": "dft", "energy_above_hull_meV_per_atom": 0, "magnetic_order": "none"}, "notes_on_the_results": {"notes": ["The zone's boundary is listed only where a wave doubles the cell. The softest mode there has 52% of its kinetic energy on Cd, 22% on O and 13% on K, and moves the atoms mostly perpendicular to c.", "The remaining notes are on the crystal's structure and ground state.", "Learned potentials relaxed some other structures of this formula and put them higher, and DFT didn't calculate them, so one may still be lower."]}, "run_times": {"this_property": ["r²SCAN single point (14 atoms, 144 k-points): 26 s on 4 vCPUs (AMD EPYC).", "r²SCAN single point, 39 runs: from 11 s (14 atoms, 144 k-points) to 33 s (28 atoms, 72 k-points) on 16 vCPUs (AMD EPYC), summing to 14 min.", "r²SCAN DFPT permittivity and Born charges with their ground state (14 atoms, 75 k-points, further k-points of its own for the field's response): 13 s on 16 vCPUs (AMD EPYC).", "phonopy, phonon spectrum and thermal properties from given force constants (14 atoms): 3 s on 4 vCPUs (AMD EPYC).", "phonopy, phonon density of states from given force constants (14 atoms): 3 s on 4 vCPUs (AMD EPYC).", "phonopy, phonon dispersion from given force constants (14 atoms): 2 s on 4 vCPUs (AMD EPYC).", "Together these used 3.8 vCPU-hours."]}}